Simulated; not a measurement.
{"formula": "Ba3Tm2O5F2", "space_group": "I4/mmm", "property": "refractive index and optical absorption", "method": {"name": "r²SCAN by independent particles, moved to HSE06's gap, without excitons, local fields, phonons or spin–orbit coupling", "program": "our DFT code", "known_error": "We have no test with 4f electrons held in the core, and in our tests on 54 other crystals with direct gaps over 1.2 eV, it missed the refractive index measured below the gap by 3% on average."}, "notes": ["The 4f electrons of Tm are held in the core, so every transition from or to them is missing, and the real crystal can absorb light below these onsets.", "The remaining notes are on the crystal's structure and ground state.", "Tm is calculated as trivalent, with its 4f electrons held in the core, so their moment and levels are left out. Its PAW file is pslibrary's, regenerated with an added f projector that was set by agreement with VASP.", "Tm's empty 4f level may really lie below the conduction band, and narrow the gap.", "The gap in r²SCAN is usually too narrow, unless a real 4f level lies inside it."], "values": {"refractive_index_at_long_wavelengths": 1.82, "electronic_permittivity": 3.33, "refractive_index_at_589_nm": 1.85, "refractive_index_at_589_nm_by_polarisation": {"across c": 1.86, "along c": 1.84}, "birefringence_at_long_wavelengths": 0.011, "birefringence_at_589_nm": 0.012, "abbe_number": 43, "onset_of_direct_absorption_at_1_per_μm_eV": 5.44, "onset_above_band_gap_eV": 0.18, "onset_of_direct_absorption_at_10_per_μm_eV": 6.4, "direct_absorption_at_589_nm_per_μm": 0, "efficiency_of_an_ideal_solar_cell_0.5_μm_thick_by_direct_absorption_percent": 0.0}, "structure": {"cell": {"a": 4.334, "c": 22.315}, "sites": [["Ba", "2a", 0, 0, 0], ["Ba", "4e", 0, 0, 0.1763], ["Tm", "4e", 0, 0, 0.4055], ["O", "2b", 0, 0, 0.5], ["O", "8g", 0, 0.5, 0.106], ["F", "4e", 0, 0, 0.2968]], "relaxed_in": "r²SCAN", "starting_structure": "a calculated one from the Alexandria database"}, "ground_state": {"method": "r²SCAN", "program": "our DFT code", "energy_above_hull_meV_per_atom": 2, "magnetic_order_without_4f_moments": "none"}, "notes_on_the_results": {"notes": ["Every transition is moved up by 0.96 eV, which makes the least direct gap 5.27 eV, as in HSE06. That is also its band gap, to within 0.02 eV.", "The transition across r²SCAN's least direct gap, at Γ, is weak: its Kane energy 2|p|²/m is 0.96 eV, as a mean over polarisations (1.4 across c and 0.00 along c). That is summed over the 4 transitions within about 0.03 eV of the lowest. The first transition at that point whose mean Kane energy is 1 eV or more lies 0.93 eV higher.", "Some polarisation reaches 1 per μm at 5.34 eV, and at 5.85 eV all of them do, a spread of 0.51 eV. By axis, it is first reached at 5.34 eV across c and 5.85 eV along c. In between, the strongest absorption falls back to 1.8 per μm, at 5.80 eV.", "Up to 12 eV, the mean ε₂, smoothed by 0.1 eV, has peaks of 4.7 at 7.5 eV and 4.0 at 10.1 eV.", "The onsets share the error of HSE06's gap. In our tests on crystals other than halides to which it gave 4 to 6 eV, HSE06 missed 14 measured band gaps by 0.4 eV on average, nearly always too narrow, and 28 edges of absorption by as much, either way."]}, "run_times": {"this_property": ["Our DFT code, HSE06 single point with band energies (12 atoms, 25 k-points, bands at 4 k-points): 53 s on 16 vCPUs (Intel Xeon).", "Our DFT code, r²SCAN single point with independent-particle optics (12 atoms, 100 k-points, 50-point k-mesh for the optics, 116 bands, k·p interpolation between the k-points): 48 s on 4 vCPUs (Intel Xeon).", "Our DFT code, r²SCAN single point with independent-particle optics (12 atoms, 100 k-points, 1 k-point for the optics, 49 empty bands): 19 s on 4 vCPUs (Intel Xeon).", "Together these used 19 vCPU-minutes."]}}